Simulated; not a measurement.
{"formula": "Ca2Ir3Al9", "space_group": "Cmcm", "property": "electric field gradients and quadrupole couplings", "method": {"name": "r²SCAN", "program": "dft", "known_error": "These runs use's own PAW data, which differ from the ground state's."}, "notes": ["The gradients are for atoms at rest. Vzz is the tensor's principal value of largest size. A coupling is the size of eQVzz/h, for the isotope's tabulated quadrupole moment Q (Stone, IAEA, INDC(NDS)-0833, 2021). A site's number counts its element's sites in the structure's order.", "Spin–orbit coupling is left out, which can move the gradients at and beside Ir. In our tests it moved some heavy elements' by next to nothing, and Bi's in Bi₂Se₃ by over half."], "caution": "Some of these results are doubtful; see the notes after them.", "structure": {"cell": {"a": 12.945, "b": 7.586, "c": 9.606}, "sites": [["Ca", "8g", 0.161, 0.167, 0.25], ["Ir", "4a", 0, 0, 0], ["Ir", "8e", 0.3285, 0, 0], ["Al", "4c", 0, 0.8692, 0.25], ["Al", "8f", 0, 0.3345, 0.0438], ["Al", "8g", 0.1056, 0.5588, 0.25], ["Al", "16h", 0.1665, 0.1687, 0.5697]], "relaxed_in": "r²SCAN", "starting_structure": "a measured one from the Crystallography Open Database"}, "values": {"sites": {"Ca": {"Vzz_1e21_V_per_m2": -0.59, "asymmetry": 0.68, "isotope": "43Ca", "quadrupole_coupling_size_MHz": 0.583, "highest_NQR_line_MHz": 0.119}, "Ir1": {"Vzz_1e21_V_per_m2": -8.79, "asymmetry": 0.69, "Vzz_axis": "at 49° to its shortest bond (to Al)", "isotope": "191Ir", "quadrupole_coupling_size_MHz": 173, "highest_NQR_line_MHz": 93.4}, "Ir2": {"Vzz_1e21_V_per_m2": -4.1, "asymmetry": 0.83, "Vzz_axis": "at 87° to its shortest bond (to Al)", "isotope": "191Ir", "quadrupole_coupling_size_MHz": 80.8, "highest_NQR_line_MHz": 44.8}, "Al1": {"Vzz_1e21_V_per_m2": -1.96, "asymmetry": 0.88, "isotope": "27Al", "quadrupole_coupling_size_MHz": 6.96, "highest_NQR_line_MHz": 1.88}, "Al2": {"Vzz_1e21_V_per_m2": 4.83, "asymmetry": 0.03, "isotope": "27Al", "quadrupole_coupling_size_MHz": 17.1, "highest_NQR_line_MHz": 5.13}, "Al3": {"Vzz_1e21_V_per_m2": 2.15, "asymmetry": 0.99, "isotope": "27Al", "quadrupole_coupling_size_MHz": 7.63, "highest_NQR_line_MHz": 2.02}, "Al4": {"Vzz_1e21_V_per_m2": 2.88, "asymmetry": 0.02, "isotope": "27Al", "quadrupole_coupling_size_MHz": 10.2, "highest_NQR_line_MHz": 3.06}}}, "ground_state": {"method": "r²SCAN", "program": "dft", "energy_above_hull_meV_per_atom": 0, "magnetic_order": "none"}, "notes_on_the_results": {"notes": ["At Ir1, a coarser mesh of k-points changes the gradient by 6%.", "At Ir2, a coarser mesh of k-points changes the gradient by 8%.", "By Löwdin's projections in the DFT code, Ir1's d orbitals hold 8.20 electrons, and dxy + dx²−y² − (dxz + dyz)/2 − dz² is +0.06, with z along the axis of Vzz; Ir2's d orbitals hold 8.20 electrons, and dxy + dx²−y² − (dxz + dyz)/2 − dz² is +0.02, with z along the axis of Vzz. These counts move charge from anions to cations, so they compare only between sites with like neighbours, and to about 0.03 electron. A positive imbalance makes Vzz more positive, but uneven p orbitals, which aren't counted, often outweigh it.", "The gradient at Ir1 and Ir2 is less sure than the known error says.", "At Ca, Al1, Al2, Al3 and Al4, a coarser mesh of k-points may change the gradient by up to a quarter, or by 0.04 × 10²¹ V/m² where it is small.", "Where the asymmetry is near 1, Vzz's sign and axis say little."]}, "run_times": {"this_property": ["r²SCAN single point with electric field gradients (28 atoms, 240 k-points): 2.4 min on 4 vCPUs (Intel Xeon).", "r²SCAN single point with electric field gradients on a coarser k-mesh as a check (28 atoms, 144 k-points): 90 s on 4 vCPUs (Intel Xeon).", "r²SCAN single point (28 atoms, 192 k-points): 25 s on 16 vCPUs (AMD EPYC).", "Together these used 22 vCPU-minutes."]}}